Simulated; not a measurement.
{"formula": "MgAuAl", "space_group": "Pnma", "property": "electric field gradients and quadrupole couplings", "method": {"name": "r²SCAN", "program": "our DFT code", "known_error": "These runs use's own PAW data, which differ from the ground state's."}, "notes": ["The gradients are for atoms at rest. Vzz is the tensor's principal value of largest size. A coupling is the size of eQVzz/h, for the isotope's tabulated quadrupole moment Q (Stone, IAEA, INDC(NDS)-0833, 2021).", "Spin–orbit coupling is left out, which can move the gradients at and beside Au. In our tests it moved some heavy elements' by next to nothing, and Bi's in Bi₂Se₃ by over half."], "caution": "Some of these results are doubtful; see the notes after them.", "structure": {"cell": {"a": 6.62, "b": 4.083, "c": 7.983}, "sites": [["Mg", "4c", 0.0347, 0.25, 0.1668], ["Au", "4c", 0.2693, 0.25, 0.857], ["Al", "4c", 0.147, 0.25, 0.5501]], "relaxed_in": "r²SCAN", "starting_structure": "a guess, made by putting other elements into another crystal's structure, and relaxing or resizing it with learned potentials"}, "values": {"sites": {"Mg": {"Vzz_1e21_V_per_m2": 0.83, "asymmetry": 0.15, "isotope": "25Mg", "quadrupole_coupling_size_MHz": 3.99, "highest_NQR_line_MHz": 1.19}, "Au": {"Vzz_1e21_V_per_m2": 21.1, "asymmetry": 0.63, "Vzz_axis": "at 89° to its shortest bond (to Al)", "isotope": "197Au", "quadrupole_coupling_size_MHz": 279, "highest_NQR_line_MHz": 148}, "Al": {"Vzz_1e21_V_per_m2": -1.1, "asymmetry": 0.33, "isotope": "27Al", "quadrupole_coupling_size_MHz": 3.9, "highest_NQR_line_MHz": 1.15}}}, "ground_state": {"method": "r²SCAN", "program": "our DFT code", "energy_above_hull_meV_per_atom": 0, "magnetic_order": "none"}, "notes_on_the_results": {"notes": ["By Löwdin's projections in our DFT code, Au's d orbitals hold 9.66 electrons, and dxy + dx²−y² − (dxz + dyz)/2 − dz² is −0.05, with z along the axis of Vzz. These counts move charge from anions to cations, so they compare only between sites with like neighbours, and to about 0.03 electron. A positive imbalance makes Vzz more positive, but uneven p orbitals, which aren't counted, often outweigh it.", "The gradient at Au is less sure than the known error says. Those of linear gold(I) were 11 to 38% too small, and those of square-planar gold(III) up to 1.9 mm/s off, most of all where the measured one is near zero.", "At Mg and Al, a coarser mesh of k-points may change the gradient by up to a quarter, or by 0.04 × 10²¹ V/m² where it is small.", "The remaining notes are on the crystal's structure and ground state.", "An estimate puts this formula's other structure higher. It rests on a stored DFT result in ABINIT's r²SCAN, shifted by a fit to the scale of our DFT code's r²SCAN. Only the shift depends on a structure that a learned potential relaxed."]}, "run_times": {"this_property": ["Our DFT code, r²SCAN single point with electric field gradients (12 atoms, 896 k-points): 48 s on 4 vCPUs (Intel Xeon).", "Our DFT code, r²SCAN single point with electric field gradients on a coarser k-mesh as a check (12 atoms, 420 k-points): 23 s on 4 vCPUs (Intel Xeon).", "Our DFT code, r²SCAN single point (12 atoms, 420 k-points): 12 s on 16 vCPUs (AMD EPYC).", "Together these used 7.9 vCPU-minutes."]}}